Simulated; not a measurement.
{"formula": "HgScNpO6", "space_group": "P312", "property": "spin–orbit splittings at the band edges", "method": {"name": "r²SCAN with spin–orbit coupling", "program": "dft", "known_error": "In our tests on 11 semiconductors with no atom heavier than tellurium, r²SCAN's split-off energies were typically 5% under the measured ones (in Carrier and Wei, arXiv:cond-mat/0403409), while its gaps are usually too narrow, and its spin splittings have had only one test against measurement (Sakano et al., arXiv:1205.3005)."}, "notes": ["The bands, and so the gap, were made self-consistent with spin–orbit coupling, with no atom moved.", "Coordinates of k are in the reciprocal axes of the conventional cell.", "The remaining notes are on the crystal's structure and ground state.", "Where empty 5f levels set the gap, that in r²SCAN can be far narrower than a hybrid functional's, and we haven't tested it against measurement.", "With spin–orbit coupling a gap in r²SCAN is usually too narrow, so it needn't be nearer the real one than the gap without."], "values": {"r²SCAN_gap_without_the_coupling_eV": 1.1, "r²SCAN_gap_with_the_coupling_eV": 0.71, "valence_top_at": "near k = (0.33, 0.33, 0.17)", "conduction_bottom_at": "near k = (0, 0, 0.23)", "valence_spin_splitting_meV": 480, "conduction_spin_splitting_meV": 48}, "structure": {"cell": {"a": 5.538, "c": 4.707}, "sites": [["Hg", "1a", 0, 0, 0], ["Sc", "1d", "1/3", "2/3", 0.5], ["Np", "1f", "2/3", "1/3", 0.5], ["O", "6l", 0.368, 0.0121, 0.7221]], "relaxed_in": "r²SCAN", "starting_structure": "a calculated one from the Alexandria database"}, "ground_state": {"method": "r²SCAN", "program": "dft", "energy_above_hull_meV_per_atom": 104, "magnetic_order": "none"}, "notes_on_the_results": {"notes": ["Without the coupling, neither edge is a threefold level that lies clear of the other bands, so no split-off energy is given.", "Spins at the valence edge: the band's two branches lie 479 meV apart, with their spins along [0 0 1]. The edge is a valley away from the k-points at which time reversal makes them meet, so it has no linear coefficient. Of such points the band comes nearest to the edge at M, 247 meV lower, near which its branches part by 2αk, with α of 0.88 eV Å roughly along [0 1 1] and next to nothing across it.", "Spins at the conduction edge: the band's two branches lie 48 meV apart, with their spins along [0 0 1]. The edge is a valley away from the k-points at which time reversal makes them meet, so it has no linear coefficient. Of such points the band comes nearest to the edge at Γ, 10 meV higher, near which its branches part by 2αk, with α of 0.11 eV Å along [0 0 1] and next to nothing across it."]}, "run_times": {"this_property": ["r²SCAN+SOC single point with band energies (9 atoms, 80 k-points, with a search for the band edges over many further k-points): 46 s on 16 vCPUs (Intel Xeon)."]}}